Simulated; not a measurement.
{"formula": "CoPd4Cu", "space_group": "P4/mmm", "property": "magnetocrystalline anisotropy and orbital moments", "method": {"name": "r²SCAN with spin–orbit coupling, in the projected form, by second variation, summed by tetrahedra", "program": "dft", "known_error": "On 20 ferromagnetic metals in our tests, given their measured structures and orders, it had the measured easy direction for 16 and the anisotropy constant within a factor of two for 10, but another order can reverse its sign. r²SCAN has no unique form for spins that can tilt. On 60 random magnets with small cells, in the DFT code but with smearing, older PAW data and coarser k-meshes, the spin–orbit part in its multicollinear form, which we trust less, differed from the projected form's by a median of 21%, and had the other sign for 6. In the projected form, second variation came within 10% of self-consistent runs for 56 of the 58 of those that had both."}, "notes": ["These values belong to the calculated collinear order, which may well not be the real one, and another order would have others.", "The anisotropy field is 2K/M, the magnetic hardness is √(K/μ₀M²), and the bound on the energy product is for a coercivity as large as that field.", "The anisotropy is for 0 K, and includes the dipolar energy. We haven't tested the orbital moments against measurements.", "An element's sites are numbered as they come in the structure.", "The remaining notes are on the crystal's structure and ground state.", "r²SCAN puts the magnetic metals Cr, Fe and Co too low in energy beside many of their compounds, so one that has been made can seem unstable, most of all where that element is among its competing phases.", "r²SCAN can give a metal moments that are too large, or that the real one lacks, and can choose the wrong order."], "caution": "The crystal's structure or ground state is in some doubt; see the notes after the results.", "values": {"anisotropy_constant_MJ_per_m3": 0.93, "anisotropy_energy_meV_per_magnetic_atom": 0.48, "easy_axis": "c", "direction_is_clear_of_the_k_point_error": true, "anisotropy_field_T": 5.8, "magnetic_hardness_parameter": 2.66, "bound_on_the_energy_product_kJ_per_m3": 33, "spin_magnetisation_T": 0.41, "orbital_moments_μB": {"spins along c": {"Co": 0.109, "Pd1": 0.006, "Pd2": 0.034, "Cu": 0.001}, "spins along a": {"Co": 0.093, "Pd1": 0.006, "Pd2": 0.026, "Cu": 0.002}}}, "structure": {"cell": {"a": 2.72, "c": 11.2}, "sites": [["Co", "1a", 0, 0, 0], ["Pd", "2g", 0, 0, 0.3415], ["Pd", "2h", 0.5, 0.5, 0.158], ["Cu", "1d", 0.5, 0.5, 0.5]], "relaxed_in": "r²SCAN", "starting_structure": "a calculated one from the Alexandria database"}, "ground_state": {"method": "r²SCAN", "program": "dft", "energy_above_hull_meV_per_atom": 5, "magnetic_order": "ferromagnetic", "kind_of_order_is_decided_in_this_method": false}, "notes_on_the_results": {"notes": ["Spin–orbit coupling is added to the collinear state by second variation. In r²SCAN the spin moments within atomic spheres are Co 2.27, Pd1 0.06, Pd2 0.30 μB. The magnetic atoms are taken to be those of Co.", "The easy axis is c. Spins at right angles to it, along a, cost 0.48 meV per magnetic atom more, so K = 0.93 MJ/m³, to within about 0.04 from the k-points and how they are summed.", "In meV per magnetic atom, the energy along a less that along c is made of +0.54 from spin–orbit coupling in second variation with smearing, +0.00 from removing the smearing and −0.06 from the dipolar fields between the atoms (without a sample's shape). Half the change in each element's spin–orbit energy is Co +0.10, Pd +0.48, Cu +0.00. That splits what two elements cause together equally between them, and would add up to the first part if second order were exact.", "Orbital moments are means over a site's atoms, projected on orthogonalised (Löwdin) atomic orbitals, in second variation, and positive where parallel to the atom's spin.", "The dipolar part is summed over the spin density of the run without spin–orbit coupling. It leaves out each atom's field on itself, taking an atom to be all the points that lie nearest to it.", "In its projected form, r²SCAN sees the spin density only along the direction that is being tested, so a tilt of the spins away from that direction has no exchange field.", "By the DFT code's own check, the state without spin–orbit coupling may be unstable. No lower one was sought, and it could have another anisotropy.", "The finest k-mesh has 17,496 points. The directions' energies are summed on it by tetrahedra, which have no smearing but converge more slowly with the k-mesh. The density, the spin and orbital moments and the elements' shares have a Gaussian smearing of 0.1 eV. The PAW data and the cutoff, of 561 eV, are the defaults of the DFT code.", "The remaining notes are on the crystal's structure and ground state.", "The magnetic order is undecided, since the lowest states are too close to rank with confidence."]}, "run_times": {"this_property": ["r²SCAN single point (6 atoms, 648 k-points, spin-polarised): 58 s on 4 vCPUs (Intel Xeon).", "NumPy and SciPy, dipolar sum over the spin density: 6 s on 4 vCPUs (Intel Xeon).", "r²SCAN single point with force-theorem magnetic anisotropy, continued from the converged state, 2 runs (6 atoms, 648 k-points, spin-polarised): 5.4 min (5,184-point k-mesh for the non-self-consistent bands) and 10 min (17,496-point k-mesh for the non-self-consistent bands) on 4 vCPUs (Intel Xeon).", "Together these used 68 vCPU-minutes."]}}